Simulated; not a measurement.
{"formula": "CuBeGaSe3", "space_group": "Cm", "property": "doping limits", "method": {"name": "r²SCAN supercells of the charged native defects, at one k-point, corrected for their size, and set against HSE06's band edges", "program": "VASP 6.6.1, with our DFT code for the band edges and the permittivity, and pydefect 0.10.1 for the correction", "known_error": "Where two crystals' limits differed by 0.75 eV or more, the one with the lower value had reached the higher measured carrier density in 26 of 26 p-type pairs, mostly against three oxides, and 36 of 47 n-type ones, and in wide gaps the limits can be too hopeful by 0.7 eV or more."}, "notes": ["The limits are from vacancies of Cu, Be, Ga and Se; interstitial Cu, Be, Ga and Se; the antisites Se on Cu, Se on Be, Se on Ga, Cu on Se, Be on Se, Be on Cu, Ga on Se, Ga on Cu, Ga on Be, Cu on Be, Cu on Ga and Be on Ga. Net charges are in brackets, with any spin. With its electrons paired, each is taken at its usual charges, or, if it has none, at growing charges of both signs, up to one that is too great for it, and beyond 4 only as far as its ions' full charges lead. Unpaired electrons are tried where one of those states has a level for them. A listed state needn't be the defect's stable one anywhere in the gap, and at a high charge may include carriers that the host traps beside it. The supercell has 54 atoms, and its images lie 11.5 Å apart. There, at one mean-value k-point, away from Γ, VASP relaxed 139 defect structures with PBEsol, and then, with r²SCAN, each defect's best at each charge that it held. A relaxation stops, often at its first step in the second functional, once it is predicted to gain under 4 meV more in the first or 8 meV in the second, and that gain is counted. One that runs out of steps may have up to 50 meV left. The size correction (after Kumagai and Oba) uses a static permittivity of 9.7 to 10.3 by axis.", "A limit is the Fermi level at which the first of these native defects costs nothing, and says nothing of whether a dopant dissolves or is shallow.", "The remaining notes are on the crystal's structure and ground state.", "r²SCAN puts Cu's and Ag's filled d levels too high, so such a compound's gap is typically 0.6 to 1.1 eV too narrow, and can close."], "structure": {"cell": {"a": 12.736, "b": 3.841, "c": 5.482, "beta": 115.42}, "sites": [["Cu", "2a", 0, 0, 0], ["Be", "2a", 0.3395, 0, 0.3417], ["Ga", "2a", 0.6694, 0, 0.6829], ["Se", "2a", 0.1771, 0, 0.4139], ["Se", "2a", 0.4933, 0, 0.7338], ["Se", "2a", 0.8373, 0, 0.1153]], "relaxed_in": "r²SCAN", "starting_structure": "a calculated one, made by putting other elements into a structure from the Materials Project or the Crystallography Open Database and relaxing it with the learned potential PET-OMat"}, "values": {"host_band_gap_eV": 1.79, "p_type_limit_above_valence_band_eV": -0.22, "n_type_limit_below_conduction_band_eV": 0.91, "growth_for_these_limits": "the best for each doping"}, "ground_state": {"method": "r²SCAN", "program": "our DFT code", "energy_above_hull_meV_per_atom": 27, "magnetic_order": "none"}, "notes_on_the_results": {"notes": ["Aligned by the mean electrostatic potential, HSE06's valence-band top lies 0.58 eV below r²SCAN's, and its conduction-band bottom 0.18 eV above r²SCAN's, whose gap is 1.03 eV with the supercell's settings. The chemical potentials are bounded by the crystal's competing phases, calculated in our DFT code with r²SCAN at 0 K. Any lower form of its own formula is ignored. These energies put the crystal 27 meV per atom above its competing phases of other formulas, which is within the functional's error, so it is taken as level with them, which narrows the chemical potentials' range or fixes them.", "p-type limit: −0.22 eV, counted from the valence-band top into the gap, and so inside the band. Only with the Fermi level there would Ga on Be (+) cost nothing. By HSE06's edges that is too near the edge to tell whether p-type doping is hindered. This is with chemical potentials, counted from the elements at 0 K, of −0.48 eV for Cu, −1.88 eV for Be, −1.82 eV for Ga and 0.00 eV for Se, in equilibrium with elemental Se, solid BeSe from the Materials Project, solid CuGaSe₂ from the Materials Project and solid Cu₂GaSe₃ from OQMD. The limit depends on how stable solid Cu₂GaSe₃ really is, for which only a predicted structure was used.", "In that growth, with the Fermi level at the valence-band top, the formation energies, in the order in which the donors would pin it, are 0.22 eV for Ga on Be (+), 0.34 eV for Be on Cu (+), 1.02 eV for Ga on Cu (2+), 2.09 eV for Se on Be (2+), 4.02 eV for interstitial Ga (3+), 2.79 eV for interstitial Be (2+), 1.43 eV for Se on Cu (+), 1.44 eV for interstitial Cu (+), 4.94 eV for Ga on Se (3+), 3.68 eV for interstitial Ga (2+, spin 1/2), 2.00 eV for Ga on Cu (+, spin 1/2), 4.55 eV for Ga on Se (2+, spin 1/2), 5.28 eV for Be on Se (2+), 3.27 eV for Cu on Se (+), 3.70 eV for interstitial Ga (+), 3.88 eV for interstitial Be (+, spin 1/2), 4.39 eV for Ga on Se (+) and 5.66 eV for Be on Se (+, spin 1/2). Where a defect costs more at a greater charge, by these energies it never takes that charge with the Fermi level in the gap. Ga on Be (+) has 4 Se at 2.35 to 2.41 Å, where Be had 4 Se at 2.20 to 2.28 Å.", "n-type limit: 0.91 eV, counted from the conduction-band bottom into the gap. With the Fermi level there, the Cu vacancy (−) and Be on Ga (−) cost nothing. This is with chemical potentials, counted from the elements at 0 K, of 0.00 eV for Cu, −0.99 eV for Be, −0.52 eV for Ga and −0.89 eV for Se, in equilibrium with elemental Cu, solid BeSe from the Materials Project and solid CuGaSe₂ from the Materials Project.", "In that growth, with the Fermi level at the conduction-band bottom, the formation energies, in the order in which the acceptors would pin it, are −0.91 eV for the Cu vacancy (−), −0.91 eV for Be on Ga (−), −0.84 eV for Cu on Be (−), −1.29 eV for the Be vacancy (2−), −1.11 eV for Cu on Ga (2−), −0.43 eV for Cu on Ga (−, spin 1/2), −0.71 eV for the Ga vacancy (3−), 0.29 eV for the Ga vacancy (2−, spin 1/2), 0.18 eV for the Be vacancy (−, spin 1/2), 1.41 eV for the Se vacancy (3−, spin 1/2), 1.05 eV for the Se vacancy (2−), 1.87 eV for Ga on Se (3−), 2.01 eV for Cu on Se (3−), 3.03 eV for Be on Se (4−), 1.71 eV for Ga on Se (2−, spin 1/2), 1.73 eV for Ga on Be (2−, spin 1/2), 2.95 eV for Be on Se (3−, spin 1/2), 2.11 eV for Cu on Se (2−, spin 1/2), 1.28 eV for Ga on Be (−), 2.83 eV for Be on Se (2−), 1.65 eV for the Se vacancy (−, spin 1/2), 1.94 eV for Ga on Se (−), 3.92 eV for interstitial Se (2−), 2.03 eV for Cu on Se (−), 3.52 eV for Be on Se (−, spin 1/2) and 4.14 eV for interstitial Se (−, spin 1/2). Where a defect costs more at a greater charge, by these energies it never takes that charge with the Fermi level in the gap. Around the Cu vacancy (−), its 4 nearest Se (at first 2.39 to 2.42 Å away) move about 0.05 Å inwards.", "The Se vacancy (2+), the Se vacancy (+), Se on Cu (3+), Se on Cu (2+), Se on Be (4+), Se on Be (+), Se on Be (3+), Se on Ga (3+), Se on Ga (+), Se on Ga (2+), Cu on Se (3+), Cu on Se (2+), Be on Se (4+), Be on Se (3+), Ga on Se (5+) and Ga on Se (4+) are left out, since each doesn't hold that charge here, and takes electrons from the valence band or from distant atoms. Whether a defect holds a charge was tested only in PBEsol or r²SCAN, so a state that is left out might be held with the Fermi level between r²SCAN's band edge and HSE06's. The p-type limit lies beyond r²SCAN's own band edge, so such a state could pin the Fermi level sooner. A hole or an electron in a wide orbital that is made of a band's own states is taken to move with that band's edge from r²SCAN to HSE06. The formation energies above include that change, which is 0.58 eV for the Be vacancy (−, spin 1/2), 0.58 eV for the Ga vacancy (2−, spin 1/2) and 0.18 eV for Ga on Be (2−, spin 1/2)."]}, "run_times": {"this_property": ["Our DFT code, r²SCAN single point (6 atoms, 72 k-points): 5 s on 4 vCPUs (AMD EPYC 9R45).", "Our DFT code, HSE06 single point with band energies (6 atoms, 135 k-points, bands at 4 k-points): 91 s on 16 vCPUs (AMD EPYC).", "Our DFT code, r²SCAN single point with band energies (6 atoms, 144 k-points, bands at 4 k-points): 9 s on 4 vCPUs (AMD EPYC).", "Our DFT code, r²SCAN DFPT Γ-point phonons, permittivity and Born charges with their ground state (6 atoms, 192 k-points, 1,296-point k-mesh for the density and further k-points of its own for the field's response): 2.0 min on 16 vCPUs (AMD EPYC).", "pydefect, finite-size charge corrections, 184 runs: 1 to 3 s each on 4 vCPUs, summing to 6.4 min.", "Its runs, timed or not, include those on the perfect crystal, and any on an element, but not those behind its hull of competing phases."]}}